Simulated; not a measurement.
{"formula": "NaCoAsO4", "space_group": "R-3", "property": "magnetic ground state among collinear orders", "method": {"name": "r²SCAN+U (U = 2.3 eV on Co)", "program": "dft", "known_error": "On oxides and halides with a U in our tests, it told rightly whether a magnet has a net moment or is an antiferromagnet in 158 of 184, missed measured ordered moments by 0.3 μB on average, and gave an order to 10 of 11 that really have none. Its competing phases and elements may have used any of our builds. Put on one zero, their energies agreed within 0.13 meV per atom in nine of ten, but about one magnetic run in fifty ended in another state."}, "notes": ["The moments are spins alone, and a site's is that within a sphere whose radius is about 0.4 of its atom's shortest bond.", "A label such as O2 counts that element's sites, in the structure's order.", "In our tests on oxides, the gap in r²SCAN with a U missed measured ones by 0.5 eV on average, and was about as often too wide as too narrow."], "caution": "Some of these results are doubtful; see the notes after them.", "structure": {"cell": {"a": 5.012, "c": 26.42}, "sites": [["Na", "6c", 0, 0, 0.2131], ["Co", "6c", 0, 0, 0.3371], ["As", "6c", 0, 0, 0.067], ["O", "6c", 0, 0, 0.1295], ["O", "18f", -0.0032, 0.3461, 0.3796]], "relaxed_in": "r²SCAN+U (U = 2.3 eV on Co)", "starting_structure": "a calculated one from the Open Quantum Materials Database"}, "values": {"magnetic_order": "ferromagnetic", "kind_of_order_is_decided_in_this_method": false, "net_moment_μB_per_formula_unit": 3.0, "magnetisation_T": 0.36, "site_moments_μB": {"Co": 2.62, "O2": 0.06}, "list_of_orders": [{"order": "spins opposed in 1/3 of the Co–Co pairs at 2.90 Å, all at 5.79 Å and all at 8.61 Å", "energy_meV_per_magnetic_atom": -0.3}, {"order": "spins opposed in 1/3 of the Co–Co pairs at 2.90 Å, all at 5.79 Å and none at 8.61 Å", "energy_meV_per_magnetic_atom": -0.3}, {"order": "spins opposed in none of the Co–Co pairs at 2.90 Å, none at 5.79 Å and all at 8.61 Å", "energy_meV_per_magnetic_atom": 0.0}, {"order": "parallel spins", "energy_meV_per_magnetic_atom": 0}, {"order": "spins opposed in all of the Co–Co pairs at 2.90 Å, all at 5.79 Å and none at 8.61 Å", "energy_meV_per_magnetic_atom": 8.8}]}, "ground_state": {"method": "r²SCAN+U", "program": "dft", "energy_above_hull_meV_per_atom": 0}, "notes_on_the_results": {"notes": ["By their coarse meshes of k-points, the list's energies can be several meV off.", "The magnetic order is undecided, since the lowest states are too close to rank with confidence. One of them has opposed spins and no net moment, and the values are for another.", "No state is clearly lower than this one, of those found from ten collinear starts. The list's distances and energies, per Co, are from rougher runs with fewer k-points, on the structure relaxed from parallel spins. With the full k-points, and relaxed only where that promised a gain, the best other state lies 0.3 meV per Co lower. That is so slight that parallel spins are shown by convention. The gap depends on the order: in r²SCAN+U and on the same k-points, another state, with opposed spins and no net moment, has a gap that is 0.16 eV wider. The list leaves out further states, from +1.4 up.", "The electrons with a U may settle in several states, and this is the lowest that a search found in this cell."]}}